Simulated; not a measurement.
{"what": "the Si 2p XPS line, atom by atom", "series": ["the Si 2p line in this stack, by the atom's bonds and depth, with typical atoms of the commonest and the most unlike bondings", "the Si 2p line of a film, from that of the Si beside it, by the film", "the Si 2p line of Si in each bonding at an interface, from that of the Si there, by the stack"], "stack": "Si₃N₄ on Si(001)", "model": "The clean cell has 253 atoms and is 11.5 × 11.5 Å in the plane. It repeats 19 Å of Si and 10 Å of amorphous Si₃N₄, with no vacuum. In the plane the Si has r²SCAN's lattice constant (a = 5.444 Å). The film is one small network of about 2.9 g/cm³, which stands in for the glass. 12% of its atoms are H, which its band edges and permittivity leave out. The channel's atoms with one, two and three bonds to N number 1, 6 and 2 at interface 1, and 2, 5 and 3 at interface 2. The cell has one twofold N atom and one fourfold N atom. The cell is one of 48 networks that were annealed by switching bonds under a model of springs, with 18 H atoms on chosen sorts of site. The learned potential PET-MAD relaxed the lowest, and r²SCAN chose among eight for a low energy, a clean gap, a small field in the channel and a usual density. The cell was aged until 47 anneals and pushes with PET-MAD proposed nothing that r²SCAN put 0.01 eV lower. r²SCAN then relaxed its atoms and its period. A real interface has many local structures, and this is only one.", "method": "XPS binding energies by ΔSCF in VASP 6.6.1, with plane waves to 420 eV and PAW potentials, in the screened hybrid HSE06, the meta-GGA r²SCAN and the GGA PBEsol, each self-consistent. A binding energy is the total energy with one core electron taken from one atom, less the ground state's, with the atoms held. The valence electrons relax about the hole. The hole is spherical and has no spin, and the other core electrons are frozen, so there are no multiplets, spin–orbit splittings, satellites or widths. The structures were relaxed beforehand in our DFT code's HSE06. The runs have the one k-point (¼, ¼, ¼). The electron leaves the cell, and the hole's periodic images are removed by this study's own solution of Komsa and Pasquarello's model, with the layers' calculated optical permittivities. That leaves a lone hole at its nearest interface, with the thick layer on each side going on for ever, and with any layer of under 8.5 Å between them as it is. No layer has free carriers. The PAW files are H, N and Si_GW. VASP's warning from BRMIX comes once, as a charged cell's run starts from neutral atoms' densities, and is harmless there. Where mixing didn't settle, a run went on by direct minimisation, and any error from FEXCP is that first try's.", "known_errors": "Against measurements, this study's HSE06 values (r²SCAN's at metals) were off on average by 0.32 eV (28.4%) in 55 shifts of atoms at interfaces or defects (with the right sign in 50 of the 51 of 0.3 eV or more), 0.33 eV (12.1%) in 16 shifts between layers (with the right sign in 16 of the 16 of 0.3 eV or more) and 0.42 eV (42% of a typical shift of 1 eV) in 38 lines counted from another element's or from a metal's Fermi level. Our marks are 25% with nine right signs in ten for each of the first two groups, and 0.5 eV for the third. By those, the first misses. Without GeO₂'s values, whose miss led us to change Ge's PAW file, the first group was 0.29 eV (26.6%) off, and the first misses. 49 more measured values have no calculated one. A measured peak's assignment to a bonding is itself often inferred, and some were measured on another shell, as Ga's and Ge's 3d. Of the shifts in the first two groups, Si's 36 were 0.20 eV (10.8%) off. As a test of the frozen core, HSE06's shifts between gas molecules were set against all-electron ΔSCF in PySCF: Si 2p was, on average over 5 shifts, 0.26 eV (12%) too large. In r²SCAN, a cell of twice the area moved six shifts in three clean stacks by up to 0.04 eV (4% of a shift of 1 eV), and a 4 × 4 mesh of k-points by up to 0.01. A shift between two layers includes this model's interface dipole. Its error can only be judged from the band offsets, which have the functional's own error too. In our DFT code's HSE06 its barrier for holes from Si into amorphous Si₃N₄, as a mean over its interfaces, is 0.43 eV (23%) under the median of 5 laboratories' measurements.", "conventions": "A shift is positive where the binding energy is higher, and counts from a layer's mean line in the clean stack: Si 2p from that of the Si. A mean line is that of the layer's regular inner atoms, with their mean initial state and the mean screening of up to three of them. A shift's initial-state part is that of the core's Kohn–Sham level in the ground state, and its final-state part is the rest, which comes from how the hole is screened. Each binding energy is calculated as a difference from the same line in a gas, and put on an absolute scale by the measured Si 2p at 107.3 eV in SiH₄ (as given in Ozaki, arXiv:1607.05544, 2016). A shift uses no measured value. The valence edge of Si is its bulk's, at the layer's middle in the clean stack, in each functional's own bands, and a crystal's includes spin–orbit coupling. Its distance from this cell's last filled level is our DFT code's, with r²SCAN's for PBEsol. A measurement from the Fermi level is higher by that level's height over the edge. An IAO charge is an atom's charge in our DFT code's intrinsic atomic orbitals, in HSE06, without the hole. Atoms keep their numbers in the clean stack. A depth counts from the plane that divides two layers, which an interface's own atoms can lie on either side of. Both interfaces are Si(001) under Si₃N₄.", "mean_lines": [{"line": "Si 2p", "layer": "Si", "inner_atoms": 81, "of_which_a_hole_counts_in_the_mean": 1, "shift_eV": "the zero", "Si 2p binding energy from the valence edge of Si, eV": {"HSE06": 99.15, "r²SCAN": 99.3, "PBEsol": 99.61}, "standard_deviation_of_their_initial_state_shifts_in_PBEsol_eV": 0.13, "slope_of_the_layer's_initial_state_shifts_along_z_in_PBEsol_eV_per_nm": 0.06, "part of the line that is screening by the other layers, in the continuum model, eV": 0.02}, {"line": "Si 2p", "layer": "amorphous Si₃N₄", "inner_atoms": 23, "of_which_a_hole_counts_in_the_mean": 3, "shift_eV": {"HSE06": 2.58, "r²SCAN": 2.67, "PBEsol": 2.37}, "Si 2p binding energy from the valence edge of Si, eV": {"HSE06": 101.73, "r²SCAN": 101.97, "PBEsol": 101.98}, "standard_deviation_of_their_initial_state_shifts_in_PBEsol_eV": 0.36, "slope_of_the_layer's_initial_state_shifts_along_z_in_PBEsol_eV_per_nm": -0.1, "part of the line that is screening by the other layers, in the continuum model, eV": -0.12}], "atoms_with_a_hole": [{"atom": "Si55", "place": "9.3 Å into the Si from interface 1", "bonds_angstrom": {"Si46": 2.347, "Si67": 2.354, "Si52": 2.369, "Si65": 2.379}, "iao_charge": 0.0, "Si 2p shift, eV": {"HSE06": 0.0, "r²SCAN": 0.0, "PBEsol": 0.0}, "parts_of_PBEsol's_shift_eV": {"initial_state": 0.0, "final_state": 0.0}}, {"atom": "Si117", "place": "1.3 Å into the Si from interface 1", "bonds_angstrom": {"Si108": 2.338, "Si103": 2.381, "Si158": 2.386, "Si115": 2.473}, "iao_charge": -0.11, "Si 2p shift, eV": {"HSE06": -0.02, "r²SCAN": -0.04, "PBEsol": -0.03}, "parts_of_PBEsol's_shift_eV": {"initial_state": -0.06, "final_state": 0.03}}, {"atom": "Si115", "place": "1.3 Å into the Si from interface 1", "bonds_angstrom": {"N212": 1.797, "Si100": 2.346, "Si106": 2.351, "Si117": 2.473}, "iao_charge": 0.39, "Si 2p shift, eV": {"HSE06": 0.77, "r²SCAN": 0.78, "PBEsol": 0.69}, "parts_of_PBEsol's_shift_eV": {"initial_state": 0.52, "final_state": 0.17}}, {"atom": "Si116", "place": "1.3 Å into the Si from interface 1", "bonds_angstrom": {"H119": 1.507, "Si107": 2.329, "Si118": 2.345, "Si101": 2.372}, "iao_charge": 0.02, "Si 2p shift, eV": {"HSE06": 0.13, "r²SCAN": 0.12, "PBEsol": 0.07}, "parts_of_PBEsol's_shift_eV": {"initial_state": -0.11, "final_state": 0.18}}, {"atom": "Si110", "place": "1.2 Å into the Si from interface 1", "bonds_angstrom": {"N201": 1.747, "N225": 1.802, "Si102": 2.312, "Si101": 2.466}, "iao_charge": 0.8, "Si 2p shift, eV": {"HSE06": 1.43, "r²SCAN": 1.45, "PBEsol": 1.28}, "parts_of_PBEsol's_shift_eV": {"initial_state": 0.87, "final_state": 0.41}}, {"atom": "Si158", "place": "0.8 Å into the amorphous Si₃N₄ from interface 1", "bonds_angstrom": {"N133": 1.681, "N238": 1.744, "N227": 1.751, "Si117": 2.386}, "iao_charge": 1.19, "Si 2p shift, eV": {"HSE06": 1.58, "r²SCAN": 1.64, "PBEsol": 1.42}, "parts_of_PBEsol's_shift_eV": {"initial_state": 0.64, "final_state": 0.78}}, {"atom": "Si193", "place": "3.4 Å into the amorphous Si₃N₄ from interface 1", "bonds_angstrom": {"N234": 1.721, "N250": 1.735, "N208": 1.749, "N215": 1.75}, "iao_charge": 1.46, "Si 2p shift, eV": {"HSE06": 2.54, "r²SCAN": 2.62, "PBEsol": 2.32}, "parts_of_PBEsol's_shift_eV": {"initial_state": 1.12, "final_state": 1.2}}, {"atom": "Si168", "place": "3.4 Å into the amorphous Si₃N₄ from interface 1", "bonds_angstrom": {"N250": 1.662, "N240": 1.681, "N239": 1.698, "N226": 1.782}, "iao_charge": 1.48, "Si 2p shift, eV": {"HSE06": 2.11, "r²SCAN": 2.2, "PBEsol": 1.92}, "parts_of_PBEsol's_shift_eV": {"initial_state": 0.63, "final_state": 1.29}}, {"atom": "Si164", "place": "4.3 Å into the amorphous Si₃N₄ from interface 2", "bonds_angstrom": {"N129": 1.685, "N252": 1.774, "N233": 1.787, "N216": 1.796}, "iao_charge": 1.46, "Si 2p shift, eV": {"HSE06": 2.97, "r²SCAN": 3.06, "PBEsol": 2.73}, "parts_of_PBEsol's_shift_eV": {"initial_state": 1.42, "final_state": 1.31}}, {"atom": "Si123", "place": "1.9 Å into the amorphous Si₃N₄ from interface 2", "bonds_angstrom": {"H124": 1.464, "N202": 1.682, "N221": 1.689, "N210": 1.715}, "iao_charge": 1.3, "Si 2p shift, eV": {"HSE06": 1.57, "r²SCAN": 1.67, "PBEsol": 1.4}, "parts_of_PBEsol's_shift_eV": {"initial_state": 0.26, "final_state": 1.14}}, {"atom": "Si157", "place": "at interface 2", "bonds_angstrom": {"N223": 1.69, "N214": 1.77, "N199": 1.971, "Si3": 2.316}, "iao_charge": 1.08, "Si 2p shift, eV": {"HSE06": 2.17, "r²SCAN": 2.18, "PBEsol": 1.93}, "parts_of_PBEsol's_shift_eV": {"initial_state": 1.31, "final_state": 0.62}}], "agreement_of_the_functionals_on_those_shifts": {"margin": 0.1, "all methods": {"on_each_atom's_sign": {"agree": 8, "disagree": 0, "too_close_to_tell": 3}, "on_each_pair's_order": {"agree": 50, "disagree": 0, "too_close_to_tell": 5}}, "r²SCAN against HSE06": {"on_each_atom's_sign": {"agree": 9, "disagree": 0, "too_close_to_tell": 2}, "on_each_pair's_order": {"agree": 52, "disagree": 0, "too_close_to_tell": 3}, "mean_difference": 0.0391, "mean_absolute_difference_as_percent_of_the_mean_size": 3.2, "mean_absolute_difference_in_changes_between_atoms_as_percent_of_their_mean_size": 4.3}, "PBEsol against HSE06": {"on_each_atom's_sign": {"agree": 8, "disagree": 0, "too_close_to_tell": 3}, "on_each_pair's_order": {"agree": 50, "disagree": 0, "too_close_to_tell": 5}, "mean_difference": -0.138, "mean_absolute_difference_as_percent_of_the_mean_size": 9.9, "mean_absolute_difference_in_changes_between_atoms_as_percent_of_their_mean_size": 8.3}}, "PBEsol's initial-state shifts of all the Si atoms, with no hole": [{"layer": "Si", "bonded_to": "three Si and one H", "atoms": 2, "mean_eV": 0.0, "range_eV": [-0.11, 0.11]}, {"layer": "Si", "bonded_to": "three N and one Si", "atoms": 5, "mean_eV": 0.9, "range_eV": [0.36, 1.31]}, {"layer": "Si", "bonded_to": "two N and two Si", "atoms": 11, "mean_eV": 0.81, "range_eV": [0.53, 1.2]}, {"layer": "Si", "bonded_to": "three Si and one N", "atoms": 3, "mean_eV": 0.26, "range_eV": [0.03, 0.52]}, {"layer": "Si", "bonded_to": "four Si", "atoms": 101, "mean_eV": -0.02, "range_eV": [-0.42, 0.63]}, {"layer": "amorphous Si₃N₄", "bonded_to": "three N and one H", "atoms": 2, "mean_eV": 0.42, "range_eV": [0.26, 0.58]}, {"layer": "amorphous Si₃N₄", "bonded_to": "four N", "atoms": 39, "mean_eV": 1.1, "range_eV": [0.33, 1.65]}], "median minutes for one hole on 32 CPUs, with each functional starting from the last one's orbitals": {"PBEsol": 2.6, "r²SCAN": 3.8, "HSE06": 14.4}, "run_times": ["single points of the ground state in VASP, in PBEsol, then r²SCAN, then HSE06 (253 atoms): 1,359 s on 32 vCPUs (AMD EPYC).", "single points with a core hole in VASP, in PBEsol, then r²SCAN, then HSE06, 11 runs (253 atoms): 925 to 1,491 s each on 32 vCPUs (AMD EPYC, Intel Xeon)."]}